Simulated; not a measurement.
{"formula": "AgCuF6", "space_group": "R-3", "property": "band gap", "method": {"name": "HSE06, without phonons or spin–orbit coupling", "program": "dft", "known_error": "In our tests on 44 magnetic insulators of 3d metals, HSE06 missed the measured gap, mostly an edge of absorption, by 0.7 eV on average, and was usually too wide."}, "notes": ["The least direct gap is taken within one spin.", "Excitations within a partly filled d shell can absorb light far below this gap.", "Coordinates of k are in the reciprocal axes of the conventional cell.", "The remaining notes are on the crystal's structure and ground state.", "r²SCAN can choose the wrong magnetic order, or give one to a crystal that really has none."], "values": {"band_gap_eV": 2.55, "gap_type": "between opposite spins", "valence_top_at": "zone-boundary point k = (0.5, 0, 0.5)", "conduction_bottom_at": "zone-boundary point k = (0, 0.5, 1)", "least_direct_gap_eV": 3.1, "least_direct_gap_at": "zone-boundary point k = (0.5, 0, 0.5)"}, "structure": {"cell": {"a": 5.027, "c": 13.683}, "sites": [["Ag", "3a", 0, 0, 0], ["Cu", "3b", 0, 0, 0.5], ["F", "18f", 0.018, 0.3742, 0.246]], "relaxed_in": "r²SCAN", "starting_structure": "a calculated one from the Alexandria database"}, "ground_state": {"method": "r²SCAN", "program": "dft", "energy_above_hull_meV_per_atom": 1, "band_gap_eV": 1.02, "magnetic_order": "ferrimagnetic"}, "notes_on_the_results": {"notes": ["The valence top is in the spin of the positive moments, and the conduction bottom in the other."]}, "run_times": {"this_property": ["HSE06 single point with band energies (8 atoms, 4×4×4 k-mesh, bands at 1 k-point, spin-polarised): 12 s on 16 vCPUs (AMD EPYC)."]}}